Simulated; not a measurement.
{"property": "adsorption energy", "adsorbate": "MoOCl4", "adsorbate_name": "tetrachlorooxomolybdenum", "adsorbate_formula": "Cl4MoO", "surface": "a free monolayer of MoS₂", "series": ["Adsorption of compounds of Mo on a free monolayer of MoS₂, changing the ligands"], "definition": "The energy of the slab with one adsorbate, less those of the relaxed clean slab and the free adsorbate, so that a negative one means binding. It has no zero-point, thermal or spin–orbit term.", "method": "Plane-wave PAW DFT, with a dipole correction and Gaussian smearing of 0.01 eV, extrapolated to none. r²SCAN+rVV10 relaxed the slabs at a cutoff of 570 eV with a shifted 2×2 mesh. rev-vdW-DF2, RPBE-D3 and HSE06-D3 are self-consistent single points on those structures, at 510 eV. D3 is the dftd3 library's, with zero damping for RPBE and Becke–Johnson damping for HSE06. The free adsorbate is in a box, at Γ. The DFT code's cutoffs are the middle of a smooth edge, and its single points have its search for lower electronic states. The slab's runs have no spin, and that with the adsorbate was tested for a magnetic state. This state may have a partly filled band, so it and the clean slab also had single points with a shifted 4×4 mesh. Those move its energy in r²SCAN+rVV10 only by 0.00 eV, and the first mesh's values are kept.", "slab": "The sheet has the bulk crystal's lattice, and one atom is held so that it can't drift. Its cell has 32 S and 16 Mo, and one adsorbate on one side, which is 0.72 per nm².", "search": "The learned potential PET-MAD with D3 and another learned potential proposed poses from 208 starts and 48 further moves. DFT took a few steps in 10 trials, and went on to relax 4. The search was for the whole molecule, and didn't look for its reactions, whose products may lie much lower. Starts were put in contact, so a barrier may lie between the gas and a structure here.", "known_errors": "Against 9 measured energies of hydrocarbons, N₂ and CO on graphite or graphene, r²SCAN+rVV10 passed our check. It missed them by 0.01 eV on average (3% of their mean), and changes between like cases by 0.02 eV (7%). The other methods' errors in the energies were 6% in rev-vdW-DF2 and 6% in RPBE-D3. None of those adsorbates had Cl or Mo, so this case counts as unchecked. In 76 adsorptions of molecules on silicon and, less often, its oxide and nitride, mostly weak ones, the mean differences from our values corrected to CCSD(T) were 8% (0.05 eV) for r²SCAN+rVV10, 10% for rev-vdW-DF2, 12% for ωB97M-V, 15% for RPBE-D3 and 17% for HSE06-D3. In 70 random cases, two searches that were at least as thorough as this one differed by over 0.05 eV in five (by up to 1.2 eV, or about 50%), and in a sixth only one of them found a minimum with the molecule whole. So a lower structure is missed in a few per cent or more. In 25 cases, 1.3 to 2 times the area moved the energy by 0.02 eV on average (1%), and 0.19 at most. In 27 cases on nine crystalline faces, a slab half as thick again moved it by 0.01 eV on average (1%) and 0.08 at most, but on rutile TiO₂(110) the thickness moved it by up to 0.3 eV (12%).", "doubts": ["Some of these results are doubtful; see the notes after them."], "adsorption_energy_eV": {"r²SCAN+rVV10": -0.54, "rev-vdW-DF2": -0.52, "RPBE-D3": -0.64, "HSE06-D3": -0.91}, "agreement": "The 4 functionals agree on the sign. They span 0.39 eV, or 72% of r²SCAN+rVV10's value.", "log10_of_the_desorption_rate_per_s": {"about": "Only an estimate, which takes the binding energy for the barrier. Its prefactor of 1e16 per second is assumed, and could be off by two or three powers of ten. Each 0.1 eV of error in the energy is about another, and r²SCAN+rVV10 mostly binds too strongly, so the true rate is probably higher, and may lie outside the range. A reaction may come first.", "150 °C": {"r²SCAN+rVV10": 10, "range_over_the_functionals": [5, 10]}, "300 °C": {"r²SCAN+rVV10": 11, "range_over_the_functionals": [8, 11]}}, "in_r²SCAN+rVV10": {"geometry": {"about": "A bond here is a distance within 0.4 Å of the sum of two covalent radii, or 0.3 Å with H.", "binding": "No atom of it is within bonding distance of the surface, and it has no ordinary hydrogen bond.", "pair_that_comes_nearest_to_a_bond_ang": {"adsorbate Mo to surface S": 4.08}, "height_of_its_lowest_Cl_over_the_outermost_S_ang": 3.21, "its_most_changed_bonds_free_and_adsorbed_ang": {"Mo–Cl": [[2.289, 2.293], [2.289, 2.293], [2.289, 2.293], [2.289, 2.292]], "Mo–O": [[1.651, 1.65]]}, "largest_move_in_the_slab_but_for_H_ang": {"S": 0.01}, "shortest_distance_to_its_periodic_images_ang": 8.46}, "parts_of_the_energy_eV": {"straining_the_slab": 0.0, "straining_the_adsorbate": 0.0, "joining_the_two_in_those_shapes": -0.54}, "rVV10's_term_within_the_whole_eV": -0.41, "bader_charges_e": {"net_on_the_adsorbate's_atoms": -0.03}, "dipole_of_the_free_adsorbate_debye": 0.21, "shift_of_the_vacuum_level_on_adsorption_eV": 0.1, "vibrations": {"about": "Harmonic and unscaled. The slab is fixed. Modes against the surface are rough, and those under 100 cm⁻¹ aren't listed.", "free_per_cm": [1054, 408, 406, 394, 307, 260, 259, 224, 175, 158, 157], "adsorbed_per_cm": [1055, 395, 394, 377, 303, 260, 259, 221, 170, 155, 153], "change_of_zero_point_energy_on_adsorption_eV": 0.01}, "structure": {"about": "In Å, from the slab's nearest atom, with z along the outward normal.", "cell_ang": [[12.693, 0.0, 0.0], [-6.346, 10.992, 0.0], [0.0, 0.0, 24.0]], "adsorbate": ["Mo 1.66 -0.04 3.79", "O 1.65 -0.05 5.44", "Cl 3.25 1.53 3.27", "Cl 0.10 1.56 3.25", "Cl 3.22 -1.62 3.23", "Cl 0.08 -1.60 3.22"], "nearest_atoms_of_the_slab": ["S 0.00 0.00 0.00", "S 3.17 0.00 0.00", "S 1.59 -2.75 0.01", "S 4.76 -2.75 0.01", "S 1.59 2.75 0.01", "S 4.76 2.75 0.01", "S -1.59 -2.75 0.01", "S -1.59 2.75 0.01", "S 6.34 0.00 0.02", "Mo 0.00 -1.83 -1.55"]}}, "orbital_levels_from_the_vacuum_eV": {"about": "A thin slab's edges differ from a thick crystal's, and may be those of either face. An empty level within 1.2 eV of the vacuum is left out.", "r²SCAN+rVV10": {"clean_slab_over_the_whole_zone": {"highest_filled": -6.16, "lowest_empty": -4.4}, "free_adsorbate": {"highest_filled": -7.88, "lowest_empty": -6.22}, "clean_slab_on_the_mesh": {"highest_filled": -6.19, "lowest_empty": -4.34}, "with_the_adsorbate_on_the_mesh": {"highest_filled": -6.27, "lowest_empty": -6.23, "shares_of_those_on_the_adsorbate": [0.01, 0.98]}}, "HSE06": {"clean_slab_over_the_whole_zone": {"highest_filled": -6.38, "lowest_empty": -4.23}, "free_adsorbate": {"highest_filled": -8.49, "lowest_empty": -6.0}, "clean_slab_on_the_mesh": {"highest_filled": -6.44, "lowest_empty": -4.16}, "with_the_adsorbate_on_the_mesh": {"highest_filled": -6.49, "lowest_empty": -6.03, "shares_of_those_on_the_adsorbate": [0.01, 0.99]}}}, "notes_on_the_results": {"doubts": ["With the adsorbate the slab has little or no gap in r²SCAN+rVV10, so the energy may depend more than usual on the cell, the mesh and the functional."]}, "runs_below": "They are those on the slab with its adsorbate, and any that ran out of memory. The references' had like inputs, and are left out with their warnings. The first steps were stopped after six on purpose, which the DFT code can call a failure.", "run_times": ["relaxations with a learned potential, and not DFT (54 atoms): 14 s on one shared H100.", "search for poses with the learned potential PET-MAD-S 1.6.0 and D3 (54 atoms): 603 s on 16 vCPUs (AMD EPYC).", "r²SCAN+rVV10 first steps from several poses in the DFT code, 3 runs (54 atoms): 255 to 1,883 s each on 8 vCPUs (AMD EPYC, Intel Xeon).", "r²SCAN+rVV10 relaxation, 4 runs (54 atoms): 37 to 200 s each on 8 vCPUs (AMD EPYC, Intel Xeon).", "r²SCAN+rVV10 forces at displaced structures, for vibrations, in the DFT code (54 atoms): 1,106 s on 8 vCPUs (AMD EPYC).", "r²SCAN+rVV10 single point, 3 runs (54 atoms): 253 to 1,426 s each on 8 vCPUs (AMD EPYC, Intel Xeon).", "rev-vdW-DF2 and RPBE single points (54 atoms): 52 s on 8 vCPUs (AMD EPYC).", "HSE06 single point (54 atoms): 708 s on 8 vCPUs (AMD EPYC)."]}